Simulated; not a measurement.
{"formula": "Ti3WMn2", "space_group": "P4/mmm", "property": "altermagnetism and spin splitting", "method": {"name": "r²SCAN", "program": "dft", "known_error": "Its classing of a given order agreed with a second analysis for all 137 antiferromagnets in our tests, so it is as sure as the calculated order and structure."}, "notes": ["The values leave out spin–orbit coupling.", "The remaining notes are on the crystal's structure and ground state.", "r²SCAN can give a metal moments that are too large, or that the real one lacks, and can choose the wrong order.", "r²SCAN's large moments on Mn made several metals' volumes over 5% too large in our tests."], "structure": {"cell": {"a": 3.197, "c": 9.078}, "sites": [["Ti", "1a", 0, 0, 0], ["Ti", "2g", 0, 0, 0.3341], ["W", "1d", 0.5, 0.5, 0.5], ["Mn", "2h", 0.5, 0.5, 0.1568]], "relaxed_in": "r²SCAN", "starting_structure": "a calculated one from the Alexandria database"}, "values": {"is_altermagnet": false, "largest_spin_moment_within_a_sphere_μB": 3.18}, "ground_state": {"method": "r²SCAN", "program": "dft", "energy_above_hull_meV_per_atom": 54, "magnetic_order": "antiferromagnetic"}, "notes_on_the_results": {"notes": ["In the calculated order, spins are parallel out to 5.34 Å, and opposed in all of the Mn–Mn pairs at 6.23 Å and in none at 6.39 Å. The real crystal's pattern can be another.", "It isn't an altermagnet, since a translation takes one spin's atoms to the other's, which makes the two spins' bands the same at every k-point. None of the orders that were searched is one."]}}